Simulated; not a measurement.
{"material": "TiH₂ on ZnO(0001)", "family": "contacts to zinc oxide and gallium oxide", "design": {"semiconductor": "ZnO", "face": "(0001)", "contact": "TiH2"}, "name": "TiH₂ on ZnO(0001)", "semiconductor": "ZnO", "semiconductor_face": "(0001)", "contact": "TiH2", "contact_structure": "relaxed from COD 2310984", "contact_space_group": "I4/mmm", "spin": "none, so any magnetic order is left out", "terminating_element": null, "segregated_element": null, "method": "Periodic cells of alternating semiconductor and contact, each with two interfaces and its own orientation of the contact, which takes the strain. The learned potential PET-MAD chose each cell's endings and arrangement. Our DFT code then relaxed all but the semiconductor's middle in r²SCAN (PAW, 480 eV). A barrier joins r²SCAN's Fermi level to the bulk's HSE06 band edges through the electrostatic potential in that middle, with spin–orbit coupling in the valence edge. It is the named face's, and the interface energy is the mean of that face's and the opposite one's. The interface energy is against the bulk semiconductor and the strained contact, whose strain energy is the learned potential's, at the chemical potentials given, which are in the middle of any range that is left free, and against the pure element for any added atoms. That with no reservoir has each cell at the potentials that favour it least, of those that the two crystals allow. A relaxation has settled once its forces are under 0.12 eV/Å and the next step promises under 0.03 eV, or once they are under 0.35 eV/Å and two steps have gained under 0.03 eV.", "check_against_measurements": {"summary": "This method failed its comparison with measurements on such contacts. Against published electron barriers of 28 contacts on ZnO and β-Ga₂O₃, it was 0.57 eV off (root mean square), and 0.28 eV too low on average. The difference between two contacts was 0.75 eV off, which is worse than the 0.25 eV of predicting none, as it makes barriers vary with the metal far more than measured ones do. Compounds and interface energies are unchecked. That comparison came before the search was made to favour stoichiometric faces, and a rerun of most of its cases was still worse than predicting none. The calculated gaps of ZnO and β-Ga₂O₃ are only 2.50 and 4.19 eV, against a measured 3.35 (as quoted in Allen's thesis, University of Canterbury, 2008) and 4.88 (as quoted by Mock et al., Physical Review B 96, 245205, 2017), so hole barriers are probably too low. So these values are this method's, and aren't known to be a real contact's.", "properties": {}}, "notes": ["on this polar face the barrier is rough, as the potential's slope in the semiconductor's middle is followed in a straight line to the face", "every interface is clean and at 0 K; the search lets the outer 3 to 4 Å of each crystal mix, which for a reactive metal can take up most or all of the contact, as that may be only 11 Å thick", "the search is short and can miss the lowest arrangement, and the barriers have no image lowering or band bending", "the k-mesh is shifted to leave out the zone's centre, so states at a band's very edge aren't sampled; a negative barrier means that the Fermi level lies in the band, and its size is rough", "VASP supplied the band edges' small steps from the k-mesh to the true extrema, and the spin–orbit shift", "in choosing the cells, any more or less O than a stoichiometric face has was priced at whichever end of the semiconductor's range of chemical potentials favours it least", "the search could add or remove outer atoms, so the element that meets the contact needn't be the one that usually ends this face"], "caution": "Some of these results are doubtful; see the notes after them.", "electron_barrier_eV": -1.38, "hole_barrier_eV": 3.88, "hse06_band_gap_eV": 2.5, "interface_energy_J_per_m2": -2.48, "interface_energy_with_no_reservoir_J_per_m2": -0.07, "values_are": "means over the cells", "cells_without_a_result": 0, "barrier_standard_error_eV": 0.27, "barrier_standard_error_is": "from the 0.27 eV by which such a contact's cells usually scatter", "chemical_potentials_against_the_elements_eV": {"Zn": -1.64, "O": -1.64, "Ti": -0.82, "H": -0.41}, "cells": [{"contact_face": "(101)", "contact_strains_percent": [6.7, 1.4], "area_angstrom2": 27.3, "formula": "H32O28Ti18Zn24", "electron_barrier_eV": -1.38, "hole_barrier_eV": 3.88, "interface_energy_J_per_m2": -2.48, "rough_electron_barrier_at_the_opposite_face_eV": 0.21, "depth_of_the_deepest_atom_whose_bonding_differs_from_the_bulks_angstrom": 5.4, "k_mesh": [6, 6, 1], "largest_force_eV_per_angstrom": 0.094, "relaxation_settled": true, "thickest_mixed_layer_angstrom": 1.2, "contact_atoms": 50, "contact_atoms_over_3.6_angstrom_from_the_semiconductors": 29, "structure_from_the_learned_potential": {"lattice_angstrom": [[0.0, 5.61, 0.0], [-4.858, -2.805, 0.0], [1.765, 2.886, 36.378]], "species": ["Ti", "Ti", "Ti", "H", "H", "H", "H", "H", "H", "Ti", "Ti", "Ti", "H", "H", "H", "O", "O", "O", "Zn", "Zn", "Zn", "O", "O", "O", "Zn", "Zn", "Zn", "O", "O", "O", "Zn", "Zn", "Zn", "O", "O", "O", "Zn", "Zn", "Zn", "O", "O", "O", "Zn", "Zn", "Zn", "O", "O", "O", "Zn", "Zn", "Zn", "O", "O", "O", "Zn", "Zn", "Zn", "O", "O", "Zn", "Zn", "Zn", "O", "O", "O", "O", "Ti", "Ti", "Ti", "O", "H", "H", "H", "H", "H", "Ti", "Ti", "Ti", "H", "H", "H", "H", "H", "H", "Ti", "Ti", "Ti", "H", "H", "H", "H", "H", "H", "Ti", "Ti", "Ti", "H", "H", "H", "H", "H", "H"], "cartesian_positions_angstrom": [[-1.603, 0.943, -15.307], [-4.842, 0.944, -15.307], [-3.222, 3.748, -15.307], [-3.224, 0.007, -14.754], [-4.843, 2.812, -14.754], [-1.604, 2.811, -14.754], [-1.605, 0.938, -13.383], [-4.843, 0.938, -13.383], [-3.224, 3.742, -13.383], [-4.846, 2.807, -12.804], [-3.227, 0.002, -12.805], [-1.607, 2.807, -12.805], [-4.845, -0.933, -12.453], [-3.226, 1.872, -12.453], [-1.607, 4.677, -12.453], [-4.851, 2.806, -10.78], [-1.612, 2.806, -10.78], [-3.232, 0.001, -10.78], [-4.852, -0.935, -10.117], [-3.232, 1.87, -10.117], [-1.613, 4.675, -10.117], [0.003, 1.872, -8.166], [-3.235, 1.872, -8.166], [-1.616, 4.677, -8.166], [-1.617, 2.806, -7.504], [0.003, 5.611, -7.505], [-3.236, 0.001, -7.504], [-3.238, 0.003, -5.547], [0.001, 0.003, -5.547], [-1.619, 2.808, -5.547], [0.0, 1.872, -4.896], [-1.619, 4.676, -4.896], [-3.238, 1.872, -4.896], [0.0, 1.87, -2.929], [-1.619, 4.675, -2.929], [-3.239, 1.87, -2.929], [-3.239, 0.0, -2.296], [0.0, 0.0, -2.296], [-1.619, 2.805, -2.296], [-3.239, 0.0, -0.316], [0.0, 0.0, -0.316], [-1.619, 2.805, -0.316], [0.0, 1.87, 0.316], [-1.619, 4.675, 0.316], [-3.239, 1.87, 0.316], [0.0, 1.87, 2.296], [-1.619, 4.675, 2.296], [-3.239, 1.87, 2.296], [-3.239, 0.0, 2.929], [0.0, 0.0, 2.929], [-1.619, 2.805, 2.929], [-3.241, 0.003, 4.952], [-0.002, -0.006, 4.956], [-1.628, 2.812, 4.956], [-0.006, 1.869, 5.355], [-1.626, 4.679, 5.547], [-3.241, 1.866, 5.548], [-1.63, -0.914, 7.532], [-3.232, 1.859, 7.532], [-4.854, 2.709, 8.197], [-1.708, 2.867, 8.197], [-3.175, 0.042, 8.239], [-0.024, 1.863, 8.388], [-4.718, 2.678, 10.199], [-1.667, 3.001, 10.2], [-3.198, 0.031, 10.259], [-0.029, 1.858, 10.56], [-1.595, -0.924, 11.326], [-3.218, 1.906, 11.327], [-1.419, 1.058, 11.765], [-3.258, -1.814, 11.868], [-4.824, 0.909, 11.869], [-1.504, 4.719, 13.192], [-3.152, 1.965, 13.192], [-4.696, -0.828, 13.261], [-1.466, 1.035, 13.752], [-3.125, -1.765, 13.727], [-4.723, 1.002, 13.728], [-1.496, 2.898, 14.29], [-4.724, -2.727, 14.291], [-3.085, 0.101, 14.3], [-4.698, 1.029, 15.636], [-1.457, 1.035, 15.674], [-3.084, -1.767, 15.634], [-4.699, -2.71, 16.194], [-1.466, 2.909, 16.193], [-3.08, 0.101, 16.198], [-3.081, 1.969, 16.749], [-4.699, -0.836, 16.743], [-1.461, -0.837, 16.749], [-4.697, -2.71, 18.086], [-1.457, 2.899, 18.086], [-3.074, 0.096, 18.09], [-4.697, -0.838, 18.637], [-1.457, -0.839, 18.642], [-3.078, 1.967, 18.643], [-3.077, -1.775, 19.181], [-4.696, 1.029, 19.181], [-1.458, 1.029, 19.181], [0.163, 1.959, 20.527], [-1.456, -0.846, 20.531], [-3.075, 1.959, 20.531]]}, "structure_relaxed_in_r2scan": {"lattice_angstrom": [[0.0, 5.61, 0.0], [-4.858, -2.805, 0.0], [1.782, 2.895, 36.34]], "species": ["Ti", "Ti", "Ti", "H", "H", "H", "H", "H", "H", "Ti", "Ti", "Ti", "H", "H", "H", "O", "O", "O", "Zn", "Zn", "Zn", "O", "O", "O", "Zn", "Zn", "Zn", "O", "O", "O", "Zn", "Zn", "Zn", "O", "O", "O", "Zn", "Zn", "Zn", "O", "O", "O", "Zn", "Zn", "Zn", "O", "O", "O", "Zn", "Zn", "Zn", "O", "O", "O", "Zn", "Zn", "Zn", "O", "O", "Zn", "Zn", "Zn", "O", "O", "O", "O", "Ti", "Ti", "Ti", "O", "H", "H", "H", "H", "H", "Ti", "Ti", "Ti", "H", "H", "H", "H", "H", "H", "Ti", "Ti", "Ti", "H", "H", "H", "H", "H", "H", "Ti", "Ti", "Ti", "H", "H", "H", "H", "H", "H"], "cartesian_positions_angstrom": [[-1.609, 0.941, -15.307], [-4.848, 0.94, -15.307], [-3.229, 3.745, -15.307], [-3.227, 0.005, -14.748], [-4.848, 2.81, -14.748], [-1.608, 2.81, -14.748], [-1.605, 0.939, -13.366], [-4.844, 0.938, -13.366], [-3.224, 3.743, -13.366], [-4.843, 2.809, -12.82], [-3.225, 0.003, -12.821], [-1.606, 2.809, -12.819], [-4.843, -0.932, -12.441], [-3.224, 1.873, -12.441], [-1.605, 4.679, -12.441], [-4.847, 2.808, -10.788], [-1.608, 2.808, -10.788], [-3.228, 0.003, -10.788], [-4.847, -0.932, -10.125], [-3.228, 1.872, -10.125], [-1.609, 4.678, -10.125], [0.006, 1.872, -8.166], [-3.232, 1.872, -8.166], [-1.613, 4.677, -8.166], [-1.613, 2.807, -7.508], [0.006, 5.612, -7.508], [-3.232, 0.002, -7.508], [-3.237, 0.002, -5.543], [0.002, 0.002, -5.543], [-1.618, 2.807, -5.543], [0.002, 1.872, -4.903], [-1.618, 4.677, -4.903], [-3.237, 1.872, -4.903], [0.0, 1.87, -2.929], [-1.619, 4.675, -2.929], [-3.239, 1.87, -2.929], [-3.239, 0.0, -2.296], [0.0, 0.0, -2.296], [-1.619, 2.805, -2.296], [-3.239, 0.0, -0.316], [0.0, 0.0, -0.316], [-1.619, 2.805, -0.316], [0.0, 1.87, 0.316], [-1.619, 4.675, 0.316], [-3.239, 1.87, 0.316], [0.0, 1.87, 2.296], [-1.619, 4.675, 2.296], [-3.239, 1.87, 2.296], [-3.239, 0.0, 2.929], [0.0, 0.0, 2.929], [-1.619, 2.805, 2.929], [-3.241, 0.001, 4.946], [-0.001, -0.006, 4.952], [-1.626, 2.809, 4.952], [-0.005, 1.869, 5.343], [-1.626, 4.68, 5.566], [-3.239, 1.865, 5.566], [-1.639, -0.912, 7.554], [-3.234, 1.851, 7.554], [-4.854, 2.704, 8.218], [-1.711, 2.869, 8.219], [-3.186, 0.037, 8.278], [-0.041, 1.853, 8.432], [-4.698, 2.671, 10.219], [-1.66, 3.022, 10.22], [-3.193, 0.032, 10.298], [-0.026, 1.862, 10.572], [-1.539, -0.912, 11.354], [-3.185, 1.938, 11.354], [-1.399, 1.07, 11.751], [-3.236, -1.807, 11.879], [-4.808, 0.919, 11.88], [-1.512, 4.72, 13.202], [-3.152, 1.954, 13.201], [-4.708, -0.84, 13.269], [-1.493, 1.018, 13.73], [-3.136, -1.782, 13.734], [-4.737, 0.993, 13.734], [-1.508, 2.889, 14.31], [-4.738, -2.738, 14.309], [-3.106, 0.086, 14.311], [-4.71, 1.03, 15.638], [-1.463, 1.034, 15.646], [-3.089, -1.778, 15.638], [-4.709, -2.706, 16.202], [-1.467, 2.897, 16.202], [-3.083, 0.098, 16.203], [-3.086, 1.965, 16.745], [-4.703, -0.838, 16.746], [-1.466, -0.84, 16.744], [-4.696, -2.707, 18.076], [-1.457, 2.902, 18.076], [-3.074, 0.099, 18.076], [-4.693, -0.835, 18.623], [-1.456, -0.837, 18.625], [-3.076, 1.969, 18.625], [-3.074, -1.771, 19.17], [-4.694, 1.033, 19.169], [-1.454, 1.034, 19.169], [0.172, 1.965, 20.498], [-1.447, -0.84, 20.498], [-3.066, 1.965, 20.498]]}}], "notes_on_the_results": {"notes": ["in cell 1 one or more of the contact's atoms have at least four O neighbours, as in their oxide, which the mixed layer's thickness can miss; the barrier is that of this reacted interface", "in cell 1 the two interfaces together hold much more O than the semiconductor's formula gives, as the search could add and remove atoms; a real contact with less O to draw on could have another barrier", "at electron barriers under 0.37 eV the Fermi level is inside r²SCAN's own conduction band, whose electrons may hold the barrier up", "a negative interface energy may mean that the two crystals gain by reacting, or may come from where a free chemical potential was put in its range. The barrier is that of the arrangements found, and another search could give a different one", "the search could add or remove atoms at the chemical potentials given, as if from a reservoir, and the interface energy includes what that gained; had the two crystals been their only source, with pure elements left over, the same cells would give −0.07 J/m², or less if those elements reacted in turn", "the learned potential has this contact's own cell up to 6% from r²SCAN's, so its choice of cells, and the strain energy that the interface energy rests on, are less sure"]}, "run_times": ["structure search with the learned potential PET-MAD, 2 runs (102 to 232 atoms): 691 to 1,492 s each on 16 vCPUs (AMD EPYC).", "r²SCAN relaxation in our DFT code (102 atoms): 85 s on 16 vCPUs (AMD EPYC).", "r²SCAN single point in our DFT code (102 atoms): 188 s on 16 vCPUs (Intel Xeon)."]}